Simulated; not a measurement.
{"formula": "Cs2SeO4", "space_group": "Pnma", "property": "spin–orbit splittings at the band edges", "method": {"name": "r²SCAN with spin–orbit coupling", "program": "dft", "known_error": "In our tests on 11 semiconductors with no atom heavier than tellurium, r²SCAN's split-off energies were typically 5% under the measured ones (in Carrier and Wei, arXiv:cond-mat/0403409), while its gaps are usually too narrow, and its spin splittings have had only one test against measurement (Sakano et al., arXiv:1205.3005)."}, "notes": ["The bands, and so the gap, were made self-consistent with spin–orbit coupling, with no atom moved.", "The crystal has an inversion, which with time reversal keeps every level twofold, so no band's spins are split.", "Coordinates of k are in the reciprocal axes of the conventional cell.", "The remaining notes are on the crystal's structure and ground state.", "The gap in r²SCAN is typically 20 to 30% too narrow, by our tests."], "caution": "The crystal's structure or ground state is in some doubt; see the notes after the results.", "structure": {"cell": {"a": 8.415, "b": 6.436, "c": 11.296}, "sites": [["Cs", "4c", 0.0114, 0.25, 0.2028], ["Cs", "4c", 0.3264, 0.25, 0.9094], ["Se", "4c", 0.2649, 0.25, 0.5808], ["O", "4c", 0.2011, 0.25, 0.4422], ["O", "4c", 0.4605, 0.25, 0.5858], ["O", "8d", 0.1955, 0.0405, 0.6477]], "relaxed_in": "r²SCAN", "starting_structure": "a measured one from the Crystallography Open Database"}, "values": {"r²SCAN_gap_without_the_coupling_eV": 4.91, "r²SCAN_gap_with_the_coupling_eV": 4.91, "valence_top_at": "near k = (0, 0.25, 0.08)", "conduction_bottom_at": "Γ", "valence_spin_splitting_meV": 0, "valence_spin_splitting_coefficient_α_eV_Å": 0, "conduction_spin_splitting_meV": 0, "conduction_spin_splitting_coefficient_α_eV_Å": 0}, "ground_state": {"method": "r²SCAN", "program": "dft", "energy_above_hull_meV_per_atom": 0, "magnetic_order": "none"}, "notes_on_the_results": {"notes": ["Without the coupling, neither edge is a threefold level that lies clear of the other bands, so no split-off energy is given.", "The remaining notes are on the crystal's structure and ground state.", "Learned potentials relaxed some other structures of this formula and put them higher, and DFT didn't calculate them, so one may still be lower."]}, "run_times": {"this_property": ["r²SCAN+SOC single point with band energies (28 atoms, 18 k-points, with a search for the band edges over many further k-points): 39 s on 16 vCPUs (AMD EPYC)."]}}